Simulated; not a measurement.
{"formula": "Ag2MnSbSe4", "space_group": "Pmn2_1", "property": "Mössbauer parameters", "of": {"nucleus": "121Sb"}, "method": {"name": "r²SCAN+rVV10", "program": "dft", "known_error": "In our tests its isomer shifts missed 16 measured ones by 0.5 mm/s on average, and its quadrupole couplings missed 83 measured ones of various elements, three of them Sb's, by 10% in the median."}, "notes": ["The parameters are for atoms at rest. Velocities are for the γ ray of 37.13 keV. The coupling is eQVzz, for the ground level's tabulated quadrupole moment Q of −543 mb (Stone, IAEA, INDC(NDS)-0833, 2021).", "The hyperfine field rests on the calculated magnetic order, leaves out its orbital and dipolar parts, and isn't given as a value. At Sb in Pd₂MnSb it was 15% too large (Phys. Rev. C 13, OSTI 7362589).", "The isomer shift is against InSb, from the density at the nucleus by a straight line that is fitted to the measured shifts of 16 sites. In our tests that line put InSb itself at +0.47 mm/s, and not at zero. How well it ranks similar crystals hasn't been tested.", "Spin–orbit coupling is left out, which can move the gradients at and beside Sb. In our tests it moved some heavy elements' by next to nothing, and Bi's in Bi₂Se₃ by over half.", "The gradients are those of the magnetic state, whose order, uneven filling of the orbitals or slight distortion can give a site a gradient or an asymmetry that the structure's symmetry forbids.", "The remaining notes are on the crystal's structure and ground state.", "r²SCAN+rVV10 can give a metal moments that are too large, or that the real one lacks, and can choose the wrong order."], "caution": "The crystal's structure or ground state is in some doubt; see the notes after the results.", "values": {"sites": {"Sb": {"isomer_shift_mm_per_s": -4.5, "quadrupole_coupling_mm_per_s": -0.61, "Vzz_1e21_V_per_m2": 1.39, "asymmetry": 0.12, "Vzz_axis": "along c (towards a neighbouring Se)", "contact_hyperfine_field_T": null}}}, "structure": {"cell": {"a": 8.571, "b": 7.302, "c": 6.894}, "sites": [["Ag", "4b", 0.2493, 0.1861, 0], ["Mn", "2a", 0, 0.332, 0.5081], ["Sb", "2a", 0, 0.6841, 0.0139], ["Se", "2a", 0, 0.3496, 0.1436], ["Se", "2a", 0, 0.6512, 0.6351], ["Se", "4b", 0.2289, 0.1574, 0.6227]], "relaxed_in": "r²SCAN+rVV10", "starting_structure": "a calculated one from the Alexandria database"}, "ground_state": {"method": "r²SCAN+rVV10", "program": "dft", "energy_above_hull_meV_per_atom": 106, "magnetic_order": "ferromagnetic"}, "notes_on_the_results": {"notes": ["At Sb the calculation gives a contact hyperfine field of −254.9 T, counted as positive along the crystal's net spin moment.", "By Löwdin's projections, Sb's valence shell holds 1.77 s and 2.49 p electrons, of which the p orbital along the axis of Vzz holds 0.82 electrons, and the two across it 0.84 each on average. These counts move charge from anions to cations, so they compare only between sites with like neighbours, and to about 0.03 electron. In our tests an imbalance of under 0.2 electron followed the gradient poorly. In a few test crystals an s electron was worth about −19 mm/s of shift, and a p electron +1.", "The remaining notes are on the crystal's structure and ground state.", "The ground state's bands, in r²SCAN+rVV10, touch or overlap only slightly, and that functional can close a real gap."]}, "run_times": {"this_property": ["r²SCAN+rVV10 single point with electric field gradients, 2 runs (16 atoms, spin-polarised): 2.1 min (200 k-points) and 4.3 min (480 k-points) on 16 vCPUs (AMD EPYC).", "r²SCAN+rVV10 single point (16 atoms, 216 k-points, spin-polarised): 2.4 min on 16 vCPUs (AMD EPYC).", "Together these used 2.3 vCPU-hours."]}}